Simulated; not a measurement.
{"formula": "Li2BiPuO6", "space_group": "R-3", "property": "electric field gradients and quadrupole couplings", "method": {"name": "r²SCAN+U (U = 1 eV on Pu)", "program": "dft", "known_error": "In our tests on 74 crystals, none a known magnet or with a U, 83 quadrupole couplings lay typically 10% from the measured ones, but small ones can be far off, and in four salts with nearly degenerate d orbitals Fe's Mössbauer splittings were mostly 1.6 to 3 times too large."}, "notes": ["The gradients are for atoms at rest. Vzz is the tensor's principal value of largest size. A coupling is the size of eQVzz/h, for the isotope's tabulated quadrupole moment Q (Stone, IAEA, INDC(NDS)-0833, 2021, and for Bi arXiv:2503.19488). The gradients are calculated with harder PAW data than usual, which can change the gradients at elements other than Bi by about a tenth.", "Spin–orbit coupling is left out, which can move the gradients at and beside Bi and Pu. In our tests it moved some heavy elements' by next to nothing, and Bi's in Bi₂Se₃ by over half.", "The gradients are those of the magnetic state, whose order, uneven filling of the orbitals or slight distortion can give a site a gradient or an asymmetry that the structure's symmetry forbids. Where it makes a site's atoms differ, the largest is given. An NQR line leaves out the hyperfine field of that order, which would split it.", "The remaining notes are on the crystal's structure and ground state.", "With spin–orbit coupling a gap in r²SCAN+U is usually too narrow, so it needn't be nearer the real one than the gap without.", "r²SCAN+U can choose the wrong magnetic order, or give one to a crystal that really has none."], "caution": "The crystal's structure or ground state is in some doubt; see the notes after the results.", "values": {"sites": {"Li": {"Vzz_1e21_V_per_m2": 0.138, "asymmetry": 0.0, "isotope": "7Li", "quadrupole_coupling_size_MHz": 0.134, "highest_NQR_line_MHz": 0.067}, "Bi": {"Vzz_1e21_V_per_m2": -13.8, "asymmetry": 0.0, "Vzz_axis": "along c", "isotope": "209Bi", "quadrupole_coupling_size_MHz": 141, "highest_NQR_line_MHz": 23.5}, "Pu": {"Vzz_1e21_V_per_m2": null}, "O": {"Vzz_1e21_V_per_m2": 6.49, "asymmetry": 0.17, "isotope": "17O", "quadrupole_coupling_size_MHz": 4.02, "highest_NQR_line_MHz": 1.2}}}, "structure": {"cell": {"a": 5.328, "c": 15.763}, "sites": [["Li", "6c", 0, 0, 0.2008], ["Bi", "3a", 0, 0, 0], ["Pu", "3b", 0, 0, 0.5], ["O", "18f", 0.0134, 0.361, 0.2374]], "relaxed_in": "r²SCAN+U (U = 1 eV on Pu)", "starting_structure": "a calculated one from the Alexandria database"}, "ground_state": {"method": "r²SCAN+U", "program": "dft", "energy_above_hull_meV_per_atom": 85, "magnetic_order": "antiferromagnetic"}, "notes_on_the_results": {"notes": ["In 10²¹ V/m², Vzz comes out as +1.45 (asymmetry 0.00) at Pu. That isn't given as a value, since the f shell may be partly filled, and this calculation can't be relied on for which of its orbitals are filled.", "By Löwdin's projections, Bi's p orbital along the axis of Vzz holds 0.52 electrons, and the two across it 0.47 each on average. These counts move charge from anions to cations, so they compare only between sites with like neighbours, and to about 0.03 electron. In our tests an imbalance of under 0.2 electron followed the gradient poorly.", "The remaining notes are on the crystal's structure and ground state.", "The ground state's moments on plutonium are the spins alone, without the orbital moments that spin–orbit coupling brings. The real moments on plutonium, and their order, may be quite different, or they may vanish.", "The electrons with a U may settle in several states, and this is the lowest that a search found in this cell."]}, "run_times": {"this_property": ["r²SCAN+U single point with electric field gradients (20 atoms, 196 k-points, spin-polarised, 800 eV cutoff): 30 s on 16 vCPUs (AMD EPYC).", "r²SCAN+U single point (20 atoms, 196 k-points, spin-polarised): 14 s on 16 vCPUs (AMD EPYC).", "Together these used 12 vCPU-minutes."]}}